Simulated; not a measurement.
{"formula": "Cd4TeSe3", "space_group": "P-43m", "property": "barrier to an ion's migration", "of": {"ion": "Cd", "charge": 2, "mechanism": "interstitial", "path": "the easiest"}, "method": {"name": "r²SCAN+rVV10 in a supercell, on paths from nudged elastic bands in the learned potential PET-MAD", "program": "The DFT code, with UPET 0.3.1 and ASE 3.30 for the paths", "known_error": "For insulators' own interstitials we have compared only four barriers with measurements, and plain r²SCAN was 0.2 to 0.4 eV too low for F in three fluorites, and 0.06 for Ag in AgBr."}, "notes": ["The barrier is the least energy, above the lowest form of one isolated interstitial, at which the hops that were found join into an endless path. The energy to make the interstitial, its binding to other defects, and zero-point motion are left out.", "The supercell has 64 atoms and repeats every 12.4 Å, with the crystal's lattice held. The interstitial is made by adding Cd²⁺, against a uniform background charge, so no polaron goes with it.", "The potential's own values, the hops' lengths, the neighbours at the saddle and the size corrections come from structures that the learned potential PET-MAD relaxed and DFT didn't. The potential was trained on r²SCAN, and has no notion of charge.", "Each energy has its own size correction, for the strain between the defect and its periodic copies, which the potential finds in a cell of 256 atoms.", "Fixed settings of the search for hops, unless a run says otherwise: BFGS relaxes the defect's forms to 0.015 eV/Å or for 150 steps, whichever comes first. A band starts with 5 to 9 images between its ends, and has springs of 1 eV/Å² and the improved tangent. FIRE moves it to 0.3 eV/Å or for 25 steps, and then, with its top image climbing and looser limits for the others, to 0.04 eV/Å or for 80 steps. A band that passes a resting place is split there. A top image that hasn't settled is then moved on its own, by BFGS. A hop is given up if its ends relax to other places, if over 0.12 eV/Å is left on its top image, or if an atom jumps over 2.2 Å between images. In a larger cell BFGS relaxes each form and saddle to 0.01 eV/Å or for 110 steps, with a saddle kept from moving along its band. Any band still running 120 minutes into the search is stopped, and so is any relaxation at 180 minutes.", "Fixed settings of DFT's correction of a hop: it takes up to 10 quasi-Newton steps, which start from the potential's force constants and move no atom over 0.2 Å. They end once the next is predicted to change the energy by under 0.02 eV, or 0.06 after the last that is allowed, and that change is added. A saddle whose first forces reach 0.15 eV/Å (rms) is also tested by a step off it, if any step is left.", "The values leave out spin–orbit coupling.", "The remaining notes are on the crystal's structure and ground state.", "Without spin–orbit coupling, a narrow gap in r²SCAN+rVV10 of a compound of Sb, Te, Hg or Tl can be too wide as well as too narrow.", "With spin–orbit coupling a gap in r²SCAN+rVV10 is usually too narrow, so it needn't be nearer the real one than the gap without."], "caution": "Some of these results are doubtful; see the notes after them.", "structure": {"cell": {"a": 6.206}, "sites": [["Cd", "4e", 0.2589, 0.2589, 0.2589], ["Te", "1a", 0, 0, 0], ["Se", "3c", 0, 0.5, 0.5]], "relaxed_in": "r²SCAN+rVV10", "starting_structure": "an ordered model of a disordered alloy, made by putting other elements into a structure from the Materials Project or the Crystallography Open Database and relaxing it with the learned potential PET-OMat"}, "values": {"barrier_eV": 0.38, "path_crosses_the_crystal": "in all three directions", "hops_calculated_in_DFT": [{"between": "form B and form B", "atoms_move_by_Å": [2.72, 2.71], "saddle_above_the_lowest_form_eV": 0.38}, {"between": "form A and form B", "length_Å": 2.68, "direction": "along ⟨111⟩", "saddle_above_the_lowest_form_eV": 0.39}], "energy_above_the_lowest_form_eV": {"form A": 0.0, "form B": 0.19}, "neighbours_of_the_ion_that_moves_farthest": {"at_the_limiting_saddle": "2 Se at 2.55 to 2.70 Å and 1 Te at 2.91 Å", "nearest_other_atom_there": "Cd at 3.12 Å", "nearest_Se_there_had_they_not_moved": "2.35 to 2.62 Å"}, "size_correction_in_the_barrier_eV": 0.0, "by_the_learned_potential_alone": {"barrier_eV": 0.36, "energies_along_the_limiting_hop_without_size_correction_eV": [0.24, 0.34, 0.36, 0.36, 0.36, 0.34, 0.24], "limiting_hop_bows_by_Å": 0.3}}, "ground_state": {"method": "r²SCAN+rVV10", "program": "dft", "energy_above_hull_meV_per_atom": 11, "magnetic_order": "none"}, "notes_on_the_results": {"notes": ["As the potential relaxes it, without DFT, the interstitial can rest in several forms. Form A is at (0.25, 0.25, 0.75), with 3 Se at 2.68 Å and 1 Te at 2.80 Å. Form B, which is 0.27 eV higher, is at (0.00, 0.00, 0.50), with 4 Se at 3.01 Å and 2 Te at 3.08 Å. Form C, which is 0.84 eV higher, is at (0.50, 0.50, 0.50), with 6 Se at 2.98 to 3.21 Å and 4 Cd at 2.89 Å.", "For the lowest interstitial, the limiting saddle, the other form and the other saddle, DFT's energy is that of a structure which the potential relaxed and DFT didn't, since DFT's forces on it were already small.", "On the potential's interstitial and saddle, r²SCAN+rVV10 found forces of 0.03 eV/Å (rms), so small that the energy to be gained by relaxing was only estimated.", "In the supercell the potential has 0.36 eV for the saddle that limits its own easiest path, and on the same structures, with no atom moved, a second potential, PET-OMat, has 0.34 eV.", "The search follows a limited number of forms and hops, and can miss a lower path. Of 4 candidate hops, 2 were followed to a saddle."]}, "run_times": {"this_property": ["The learned potential PET-MAD, relaxations and nudged elastic bands for an interstitial's hops (65 atoms, at least 2 paths, minima and saddles relaxed again with 257 atoms): 67 s on 16 vCPUs (Intel Xeon).", "The learned potential PET-MAD, finite-difference Hessian to precondition DFT's steps, 4 runs (65 atoms): 48 to 56 s each on 4 vCPUs (AMD EPYC), summing to 3.5 min.", "r²SCAN+rVV10 single point, 4 runs (65 atoms, 4 k-points, charged cell): 20 to 31 s each on 16 vCPUs (AMD EPYC), summing to 1.7 min.", "Together these used 59 vCPU-minutes."]}}